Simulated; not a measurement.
{"formula": "Pt4CuGa", "space_group": "C2/m", "property": "Bader charges", "method": {"name": "r²SCAN, with Bader's analysis of the density", "program": "our DFT code", "known_error": "In our tests on over 100 crystals, our DFT code's and VASP's mean charges of an element differed by 0.01 e in the median, and by about 0.3 e at most, in perchlorates, where our DFT code's match a calculation with all the electrons."}, "notes": ["A Bader charge is not an oxidation state: in a salt it's usually smaller, and in an alloy it also counts how the atoms share the space.", "Our own script averages the atoms' charges, and gives any maximum of the density on a bond between two like atoms of a non-metal or metalloid to those atoms.", "Electrons between the atoms, as in an electride, count as an atom's unless the density has a maximum there.", "The values leave out spin–orbit coupling."], "values": {"mean_charges_e": {"Pt": -0.34, "Cu": 0.4, "Ga": 0.95}, "mean_basin_volumes_Å3": {"Pt": 16.6, "Cu": 9.9, "Ga": 9.8}}, "structure": {"cell": {"a": 11.369, "b": 2.806, "c": 5.579, "beta": 104.29}, "sites": [["Pt", "4i", 0.3436, 0, 0.172], ["Pt", "4i", 0.3435, 0, 0.6714], ["Cu", "2a", 0, 0, 0], ["Ga", "2c", 0, 0, 0.5]], "relaxed_in": "r²SCAN", "starting_structure": "a calculated one from the Alexandria database"}, "ground_state": {"method": "r²SCAN", "program": "our DFT code", "energy_above_hull_meV_per_atom": 30, "magnetic_order": "none"}, "run_times": {"this_property": ["Our DFT code, r²SCAN single point with Bader charges (6 atoms, 972 k-points): 41 s on 4 vCPUs (AMD EPYC)."]}}